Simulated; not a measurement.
{"formula": "Cs4AmO6", "space_group": "R-3c", "property": "magnetic ordering temperature, exchange couplings and magnons", "method": {"name": "r²SCAN fit to collinear orders' energies, with a classical Monte Carlo", "program": "The DFT code and UppASD 6.0.2", "known_error": "Our tests had too few crystals with such spins to give its error."}, "notes": ["These values belong to the calculated collinear order, which may well not be the real one, and another order would have others.", "The couplings are from the energies of collinear orders, with the relaxed crystal held. 10 runs were made, in cells of up to 44 atoms. The k-meshes have 8 to 27 points.", "The Curie–Weiss temperature is much rougher than an ordering temperature, and can have the wrong sign where couplings compete.", "With the same couplings, quantum spins S would have mean-field and Curie–Weiss temperatures (S + 1)/S times as large as these classical ones.", "The remaining notes are on the crystal's structure and ground state.", "Nearly all the compounds of Am from which the hull is built are copies of like elements' compounds, so a missing competing phase is likelier than usual.", "A partly filled 5f shell has several states in r²SCAN, and a calculation can end in one that is up to 0.1 eV per atom above the lowest, with another gap and another ranking of the magnetic orders. In our tests against measurement, r²SCAN bound trivalent americium too weakly, by about 0.8 eV for each Am atom, and tetravalent by 0.4. So it can make americium divalent where it really isn't.", "The ground state's moments on americium are the spins alone, without the orbital moments that spin–orbit coupling brings. In trivalent americium, the usual kind, the orbital moment cancels the spin, so americium may really have no moment.", "r²SCAN puts the filled 5f levels of americium too high and the empty ones too low, so the real gap may be much wider than r²SCAN's, as it was by 1.5 to 2 eV in our tests of three dioxides.", "With spin–orbit coupling a gap in r²SCAN is usually too narrow, so it needn't be nearer the real one than the gap without.", "r²SCAN can choose the wrong magnetic order, or give one to a crystal that really has none."], "caution": "Some of these results are doubtful; see the notes after them.", "structure": {"cell": {"a": 11.207, "c": 14.593}, "sites": [["Cs", "6a", 0, 0, 0.25], ["Cs", "18e", 0.3547, 0, 0.25], ["Am", "6b", 0, 0, 0], ["O", "36f", 0.0106, 0.1478, 0.4223]], "relaxed_in": "r²SCAN", "starting_structure": "a guess, made by putting other elements into another crystal's structure, with its cell estimated from like compounds, by learned potentials and a fit to DFT's volumes"}, "values": {"curie_temperature_K": null}, "ground_state": {"method": "r²SCAN", "program": "dft", "energy_above_hull_meV_per_atom": 7, "magnetic_order": "ferromagnetic", "kind_of_order_is_decided_in_this_method": false}, "notes_on_the_results": {"notes": ["Because of the f moments of Am, none of the figures below is given as a value.", "They are fitted to E = −Σ J e·e over pairs of unit vectors, so a positive J favours parallel spins. There are 3 couplings, out to 8.1 Å, which take in those of longer bonds. The fit misses the energies by 0.00 meV per spin, where those energies span 0.07 meV per spin. The spins are Am 1.0 μB, as their shares of the net moment when all are parallel. Spin–orbit coupling is left out, and the functional describes the f moments of Am badly, so what follows may be far from the truth. One of the orders lies 0.05 meV per spin below the calculated order.", "The chief couplings in meV, each with the first atom's number of such neighbours: Am–Am 0.00 (6 at 6.91 Å), −0.03 (2 at 7.30 Å), 0.00 (6 at 8.09 Å).", "All of one atom's couplings add up to: Am −0.04 meV.", "Cooled in UppASD, the model ends in another collinear order, 0.05 meV per spin below this order. In that state the Am–Am pairs at 6.91 Å that are parallel in this order have a mean cosine of −1.00, and the Am–Am pairs at 7.30 Å that are parallel in this order have a mean cosine of −1.00.", "In a classical Monte Carlo (UppASD) the cooled state orders at 0.14 K, against 0.26 K in mean field. That state isn't the collinear order that was calculated. The Curie–Weiss temperature is −0.13 K for these classical spins.", "The remaining notes are on the crystal's structure and ground state.", "The magnetic order is undecided, since the lowest states are too close to rank with confidence.", "The gap depends on the order: in r²SCAN and on the same k-points, another state, with opposed spins and no net moment, has a gap that is 0.07 eV wider."]}, "run_times": {"this_property": ["r²SCAN single point, 4 runs (spin-polarised): from 59 s (22 atoms, 3×3×3 k-mesh) to 3.9 min (44 atoms, 2×2×2 k-mesh) on 4 vCPUs (Intel Xeon), summing to 9.8 min.", "r²SCAN single point, 6 runs (44 atoms, spin-polarised): from 20 s (12 k-points) to 80 s (2×2×2 k-mesh) on 16 vCPUs, summing to 3.7 min.", "UppASD, classical Heisenberg Monte Carlo temperature scan with the model's ground state (2 spins and 14 couplings per cell, supercells of some thousands of spins): 19 s on 16 vCPUs (Intel Xeon).", "Together these used 1.7 vCPU-hours."]}}